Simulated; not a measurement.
{"formula": "HfPd3Au2", "space_group": "Cmmm", "property": "Mössbauer parameters", "of": {"nucleus": "197Au"}, "method": {"name": "r²SCAN", "program": "dft", "known_error": "Those of linear gold(I) were 11 to 38% too small, and those of square-planar gold(III) up to 1.9 mm/s off, most of all where the measured one is near zero."}, "notes": ["Spin–orbit coupling is left out, which can move the gradients at and beside Hf and Au. In our tests it moved some heavy elements' by next to nothing, and Bi's in Bi₂Se₃ by over half."], "structure": {"cell": {"a": 4.065, "b": 12.343, "c": 3.922}, "sites": [["Hf", "2a", 0, 0, 0], ["Pd", "2c", 0.5, 0, 0.5], ["Pd", "4j", 0, 0.1627, 0.5], ["Au", "4i", 0, 0.3368, 0]], "relaxed_in": "r²SCAN", "starting_structure": "a guess, made by putting other elements into another crystal's structure, and relaxing or resizing it with learned potentials"}, "values": {"sites": {"Au": {"isomer_shift_mm_per_s": null, "quadrupole_splitting_mm_per_s": -1.15, "Vzz_1e21_V_per_m2": -10.9, "asymmetry": 0.04, "Vzz_axis": "along c"}}}, "ground_state": {"method": "r²SCAN", "program": "dft", "energy_above_hull_meV_per_atom": 0, "magnetic_order": "none"}, "notes_on_the_results": {"notes": ["The parameters are for atoms at rest. Velocities are for the γ ray of 77.3 keV. The splitting has the sign of eQVzz, for the ground level's tabulated quadrupole moment Q of +547 mb (Stone, IAEA, INDC(NDS)-0833, 2021).", "At Au the isomer shift comes out as +2.34 mm/s.", "By Löwdin's projections in the DFT code, Au's d orbitals hold 9.65 electrons, and dxy + dx²−y² − (dxz + dyz)/2 − dz² is −0.04, with z along the axis of Vzz. These counts move charge from anions to cations, so they compare only between sites with like neighbours, and to about 0.03 electron. A positive imbalance makes Vzz more positive, but uneven p orbitals, which aren't counted, often outweigh it.", "The isomer shift is against a source in Pt, from the density at the nucleus by a straight line that is fitted to the measured shifts of 12 sites. It misses those by nearly a fifth of their range, so the shift isn't given as a value."]}, "run_times": {"this_property": ["r²SCAN single point with electric field gradients (6 atoms, 4,200 k-points): 80 s on 4 vCPUs (Intel Xeon).", "r²SCAN single point with electric field gradients on a coarser k-mesh as a check (6 atoms, 1,920 k-points): 37 s on 4 vCPUs (Intel Xeon).", "r²SCAN single point (6 atoms, 864 k-points): 29 s on 4 vCPUs (AMD EPYC).", "Together these used 9.7 vCPU-minutes."]}}